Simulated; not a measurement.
{"formula": "Nb2Fe21B6", "space_group": "Fm-3m", "property": "magnetocrystalline anisotropy and orbital moments", "method": {"name": "r²SCAN with spin–orbit coupling, by second variation with a local stand-in for r²SCAN's exchange–correlation kernel in the spins' response", "program": "dft", "known_error": "We haven't tested its orbital moments against measurements."}, "notes": ["Orbital moments are means over a site's atoms, within atomic spheres, in second variation, and positive where parallel to the atom's spin.", "The finest k-mesh has 125 points, with 170 empty bands and a smearing of 0.1 eV.", "An element's sites are numbered as they come in the structure.", "The remaining notes are on the crystal's structure and ground state.", "r²SCAN puts the magnetic metals Cr, Fe and Co too low in energy beside many of their compounds, so one that has been made can seem unstable, most of all where that element is among its competing phases.", "r²SCAN can give a metal moments that are too large, or that the real one lacks, and can choose the wrong order."], "values": {"anisotropy_constant_MJ_per_m3": null, "spin_magnetisation_T": 1.77, "orbital_moments_μB": {"spins along a": {"Nb": -0.023, "Fe1": 0.048, "Fe2": 0.056, "Fe3": 0.056}}}, "structure": {"cell": {"a": 10.722}, "sites": [["Nb", "8c", 0.25, 0.25, 0.25], ["Fe", "4a", 0, 0, 0], ["Fe", "32f", 0.3844, 0.3844, 0.3844], ["Fe", "48h", 0, 0.1718, 0.1718], ["B", "24e", 0.2742, 0, 0]], "relaxed_in": "r²SCAN", "starting_structure": "a calculated one from the Alexandria database"}, "ground_state": {"method": "r²SCAN", "program": "dft", "energy_above_hull_meV_per_atom": 54, "magnetic_order": "ferrimagnetic"}, "notes_on_the_results": {"notes": ["Spin–orbit coupling is added to the collinear state by second variation. In r²SCAN the spin moments within atomic spheres are Nb −0.78, Fe1 3.03, Fe2 2.15, Fe3 2.60, B −0.21 μB.", "The crystal and its order are cubic, so to second order in the coupling no direction is favoured. The fourth-order constant that is left isn't calculated. In a metal it is usually some hundredths of a MJ/m³, but can be much more where an atom has a large orbital moment."]}, "run_times": {"this_property": ["r²SCAN single point with force-theorem magnetic anisotropy (29 atoms, 5×5×5 k-mesh, spin-polarised): 51 s on 16 vCPUs (Intel Xeon)."]}}